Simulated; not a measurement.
{"formula": "Y5Sb3", "space_group": "Pnma", "property": "relaxed structure and formation energy", "method": {"name": "r²SCAN+rVV10", "program": "dft", "known_error": "On compounds with a large volume per atom in our tests, it missed measured formation enthalpies by 0.06 eV per atom and volumes by 1.7% on average. Its competing phases and elements may have used any of our builds. Put on one zero, their energies agreed within 0.13 meV per atom in nine of ten, but about one magnetic run in fifty ended in another state."}, "notes": ["A learned potential took the relaxation's first steps, and DFT finished it. No distortion of lower symmetry was looked for, except any that an order of spins or orbitals brings, so the crystal may be unstable against one.", "The values with spin–orbit coupling rest on a further run, with no atom moved and the spins started along c. All the others leave it out.", "The hull is built from a list of measured and predicted phases of these elements, in the same method. Most of those were relaxed by a learned potential and then loosely by DFT, which in a few left the potential's cell as it was.", "In our tests the cohesive energies of 22 transition metals missed by 0.4 eV per atom on average, and a compound carries its elements' errors in proportion.", "The states at the Fermi level are averaged over about 0.1 eV.", "A label such as Y1 counts that element's sites, in the structure's order.", "The formation energy is relative to hcp Y (ferromagnetic in r²SCAN+rVV10, unlike the real metal; the moments lower that metal by about 40 meV per Y atom) and rhombohedral Sb.", "The relaxed crystal is itself among the listed phases, one from the Materials Project."], "caution": "Some of these results are doubtful; see the notes after them.", "structure": {"cell": {"a": 11.915, "b": 9.253, "c": 8.119}, "sites": [["Y", "4c", 0.0039, 0.25, 0.0265], ["Y", "4c", 0.2262, 0.25, 0.3286], ["Y", "4c", 0.2921, 0.25, 0.8443], ["Y", "8d", 0.0679, 0.0569, 0.6903], ["Sb", "4c", 0.4768, 0.25, 0.093], ["Sb", "8d", 0.1738, 0.5083, 0.0632]], "relaxed_in": "r²SCAN+rVV10", "before_relaxation": {"source": "a calculated one from the Materials Cloud three-dimensional crystals database, as copied in the data set Massive Atomic Diversity", "space_group": "Pnma", "cell": {"a": 11.754, "b": 9.199, "c": 8.026}, "sites": [["Y", "4c", 0.0035, 0.25, 0.0258], ["Y", "4c", 0.2271, 0.25, 0.3278], ["Y", "4c", 0.2905, 0.25, 0.8441], ["Y", "8d", 0.0661, 0.0561, 0.6915], ["Sb", "4c", 0.4762, 0.25, 0.0932], ["Sb", "8d", 0.1738, 0.5084, 0.0641]]}}, "values": {"formation_energy_eV_per_atom": -1.105, "energy_above_hull_meV_per_atom": 11, "cohesive_energy_eV_per_atom": 4.87, "band_gap_eV": 0.0, "states_at_fermi_level_per_eV_per_atom": 0.67, "unenhanced_sommerfeld_coefficient_mJ_per_K2_per_mol_of_atoms": 1.59, "density_g_per_cm3": 6.01, "volume_Å3_per_atom": 27.97, "magnetic_order": "ferromagnetic", "kind_of_order_is_decided_in_this_method": false, "net_moment_μB_per_formula_unit": 0.72, "formation_energy_with_spin_orbit_eV_per_atom": -1.105, "band_gap_with_spin_orbit_eV": 0.0, "states_at_fermi_level_with_spin_orbit_per_eV_per_atom": 0.67, "dimensions_of_bonding": 3, "is_polar": false, "nearest_neighbours_Å": {"Y–Sb": 2.99}, "neighbours": {"Y1": "5 Sb (1 at 3.11, 2 at 3.15 and 2 at 3.16 Å) and 7 Y at 3.35 to 3.75 Å", "Y2": "6 Sb at 3.04 to 3.55 Å and 2 Y at 3.51 and 3.61 Å", "Y3": "5 Sb (1 at 2.99, 2 at 3.22 and 2 at 3.30 Å) and 5 Y (2 at 3.45, 1 at 3.74 and 2 at 3.75 Å)", "Y4": "5 Sb at 3.00 to 3.54 Å and 6 Y at 3.35 to 3.75 Å", "Sb1": "8 Y (7 at 2.99 to 3.11 and 1 at 3.55 Å) [triangular dodecahedron]", "Sb2": "9 Y at 3.15 to 3.54 Å"}, "lowest_mixture_of_other_formulas": [{"formula": "Y2Sb", "space_group": "P4/nmm", "share_of_atoms": 0.75, "formation_energy_eV_per_atom": -0.987, "structure_is_by_analogy": true}, {"formula": "YSb", "space_group": "Fm-3m", "share_of_atoms": 0.25, "formation_energy_eV_per_atom": -1.405, "structure_is_from": "the Materials Project"}], "energy_above_that_mixture_meV_per_atom": -14}, "measured": ["Measured on Y5Sb3 (P63/mcm): formation enthalpy -888.4 kJ/mol, or -1.151 eV/atom (powder, high-temperature direct synthesis calorimetry).", "Measured on Y5Sb3 (P63/mcm): formation enthalpy -888.4 kJ/mol (powder, high-temperature direct synthesis calorimetry)."], "notes_on_the_results": {"notes": ["The crystal lies 11 meV per atom above another structure of this formula, one from the Materials Project in space group P6_3/mcm. That structure has a formation energy of −1.117 eV per atom and 27.3 Å³ per atom, and is listed with 16 atoms in its primitive cell. On its own mesh of k-points, that structure's gap is zero in r²SCAN+rVV10 (a full calculation may find another magnetic order, and a gap that differs by about 1 eV). The Materials Project or the COD lists a sample in that space group.", "The magnetic order is undecided, since the lowest states are too close to rank with confidence. DFT often gives a metal weak moments that the real one lacks, so this one's may not be real."]}, "run_times": {"relaxation_and_ground_state": ["The learned potential PET-MAD, first guess at the structure, which DFT may not use (32 atoms): 17 s on 4 vCPUs (AMD EPYC).", "r²SCAN+rVV10 single point, 15 runs: from 7 s (32 atoms, 36 k-points, light settings) to 3.7 min (64 atoms, 24 k-points, spin-polarised, light settings) on 16 vCPUs, summing to 19 min.", "r²SCAN+rVV10 relaxation, 2 runs (32 atoms, 54 k-points): 22 s (4 steps) and 2.4 min (spin-polarised, 5 steps) on 16 vCPUs (AMD EPYC).", "r²SCAN+rVV10 single point with band energies (32 atoms, 96 k-points, bands at 72 k-points, spin-polarised): 2.0 min on 16 vCPUs (AMD EPYC).", "r²SCAN+rVV10 single point with density of states (32 atoms, 24 k-points, 192-point k-mesh for the density of states, spin-polarised): 52 s on 16 vCPUs (AMD EPYC).", "r²SCAN+rVV10+SOC single point with density of states (32 atoms, 24 k-points, 192-point k-mesh for the density of states): 5.6 min on 16 vCPUs (AMD EPYC).", "Together these used 8.2 vCPU-hours."]}}